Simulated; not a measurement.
{"formula": "SrAgGa6", "space_group": "P4/mmm", "property": "Bader charges", "method": {"name": "r²SCAN, with Bader's analysis of the density", "program": "our DFT code", "known_error": "In our tests on over 100 crystals, our DFT code's and VASP's mean charges of an element differed by 0.01 e in the median, and by about 0.3 e at most, in perchlorates, where our DFT code's match a calculation with all the electrons."}, "notes": ["Sites are numbered by element in the order of the structure's list, and are given only where an element's atoms differ by 0.05 e or more.", "A Bader charge is not an oxidation state: in a salt it's usually smaller, and in an alloy it also counts how the atoms share the space.", "Our own script averages the atoms' charges, and gives any maximum of the density on a bond between two like atoms of a non-metal or metalloid to those atoms.", "Electrons between the atoms, as in an electride, count as an atom's unless the density has a maximum there."], "values": {"mean_charges_e": {"Sr": 1.38, "Ag": -0.57, "Ga": -0.14}, "charges_of_unlike_sites_e": {"Ga1": -0.41, "Ga2": 0.0}, "mean_basin_volumes_Å3": {"Sr": 19.6, "Ag": 20.1, "Ga": 20.4}}, "structure": {"cell": {"a": 4.548, "c": 7.84}, "sites": [["Sr", "1a", 0, 0, 0], ["Ag", "1b", 0, 0, 0.5], ["Ga", "2h", 0.5, 0.5, 0.1591], ["Ga", "4i", 0, 0.5, 0.3268]], "relaxed_in": "r²SCAN", "starting_structure": "a calculated one from the Open Quantum Materials Database"}, "ground_state": {"method": "r²SCAN", "program": "our DFT code", "energy_above_hull_meV_per_atom": 9, "magnetic_order": "none"}, "run_times": {"this_property": ["Our DFT code, r²SCAN single point with Bader charges (8 atoms, 512 k-points): 20 s on 4 vCPUs (AMD EPYC)."]}}